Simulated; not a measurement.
{"formula": "BiScO4", "space_group": "Cmmm", "property": "point defect", "of": {"defect": "Sn on Bi's site"}, "method": {"name": "r²SCAN supercell at one k-point, searched from several starting structures in PBEsol, corrected for its size, and set against HSE06's band edges", "program": "VASP 6.6.1, with our DFT code for the band edges and the permittivity, and pydefect 0.10.1 for the correction", "known_error": "Twenty-four acceptors' levels were 0.26 eV from measured ones on average, and mostly too deep, and localised holes were up to 0.8 eV too deep; formation energies were 0.5 eV off for Schottky and Frenkel pairs, nearly all in halides, and a like calculation of neutral oxygen vacancies was 0.8 eV off."}, "notes": ["Charges from +1 to −1 were calculated, in a supercell of 72 atoms whose images lie 9.7 Å apart. There, at one mean-value k-point, away from Γ, VASP relaxed ten defect structures with PBEsol, and then, with r²SCAN, the best at each charge that the defect held. A relaxation stops, often at its first step in the second functional, once it is predicted to gain under 4 meV more in the first or 8 meV in the second, and that gain is counted. One that runs out of steps may have up to 50 meV left. The size correction (after Kumagai and Oba) uses a static permittivity of 16.5 to 17.6 by axis.", "Only the nearest neighbours are listed, so longer bonds may be left out."], "caution": "Some of these results are doubtful; see the notes after them.", "structure": {"cell": {"a": 6.735, "b": 6.992, "c": 3.282}, "sites": [["Bi", "2a", 0, 0, 0], ["Sc", "2c", 0.5, 0, 0.5], ["O", "4g", 0.3059, 0, 0], ["O", "4j", 0, 0.1952, 0.5]], "relaxed_in": "r²SCAN", "starting_structure": "a calculated one from the Alexandria database"}, "values": {"host_band_gap_eV": 1.75, "stable_charges": [0, -1], "further_charges_may_be_stable": true, "transition_levels": [{"charges": "0/-1", "above_valence_band_eV": 0.63, "below_conduction_band_eV": 1.12, "kind": "hole localised at the defect"}], "formation_energy_with_fermi_level_at_valence_band_top_eV": {"+1": 1.85, "0": 1.45, "-1": 2.08}, "formation_energy_with_fermi_level_in_mid_gap_eV": 1.21, "growth_for_these_energies": {"chemical_potentials_from_elements_at_0_K_eV": {"Sn": -5.68, "Bi": -3.3}, "in_equilibrium_with": ["the phases into which the crystal would decompose, in its place", "solid BiO₂ from the Materials Project", "solid Bi₂Sn₂O₇ from OQMD"]}, "unpaired_electrons": {"0": 1, "-1": 0}, "capture_of_a_carrier": {"charge_before": 0, "captures": "electron", "zero_phonon_line_eV": 1.12, "relaxation_energy_eV": 0.77, "mean_phonon_energy_meV": 49, "huang_rhys_factor": 15.7, "classical_barrier_to_nonradiative_capture_eV": 0.04, "emission_peak_if_radiative_eV": null, "emission_width_at_300_K_eV": null}}, "ground_state": {"method": "r²SCAN", "program": "our DFT code", "energy_above_hull_meV_per_atom": 22, "magnetic_order": "none"}, "notes_on_the_results": {"notes": ["Aligned by the mean electrostatic potential, HSE06's valence-band top lies 0.81 eV below r²SCAN's, and its conduction-band bottom 0.26 eV above r²SCAN's, whose gap is 0.67 eV with the supercell's settings. These values leave out spin–orbit coupling, which widens the ground state's gap by 0.04 eV. Unless it is said below, a deep level stays put while those edges move, so its depth changes by that edge's shift.", "At the level (0/−1) the hole is localised on a single O (one with 2 Sc and 1 Sn neighbours). Its energy is taken from the orbital that it empties, in the distorted cell with that orbital filled, since r²SCAN would spread it out, and moves with the valence-band top from r²SCAN to HSE06. It isn't known whether the defect can turn positive, since no starting structure put a second hole into the first one's distortion.", "At a charge of −1, it has 6 O at 2.04 to 2.10 Å, where Bi had 6 O at 2.06 to 2.13 Å. At a charge of 0 the defect has the localised hole. 73% of its orbital is on one O. The O's bond to Sn, of 2.04 Å, lengthens by 0.05 Å, and its 2 bonds to Sc, of 2.06 Å, lengthen by 0.16 Å.", "At a charge of +1 it or the atoms near it can rearrange, but the best such structure that was found misses being stable by 0.40 eV where it comes nearest: it has 5 O at 1.95 to 2.06 Å, where Bi had 6 O at 2.06 to 2.13 Å (of which 1 O is now 3.36 Å away), and one O atom has moved 1.1 Å away from the defect's site, and two O have formed a bond of 1.50 Å.", "By these energies the crystal can't form from O₂ at 1000 K and 1 bar (−1.10 eV for O), so, of the growths that its competing phases allow, the one that needs the least of that gas is taken, whether or not it is the best. These energies put the crystal 20 meV per atom above its competing phases of other formulas, which is within the functional's error, so it is taken as level with them, which narrows the chemical potentials' range or fixes them.", "At a charge of 0 the defect can capture an electron from the conduction-band bottom, which frees 1.12 eV. The atoms then move, by 1.9 amu^½ Å in mass-weighted distance, and give 0.77 eV to phonons, so the emission peaks at 0.35 eV. Of that relaxation, 0.24 eV is the correction for the cell's size, mostly for the ions' polarisation beyond it. The motion and its forces are only those within the cell. By the forces that set off that motion, the phonons' mean energy is 49 meV, and so the Huang–Rhys factor is 16. That makes the band 0.46 eV wide at half its height in the cold, and 0.53 eV at 300 K. The two states' parabolas cross 0.04 eV up, which is the classical barrier to capture without light. Any error in HSE06's gap passes into these energies. Stiff modes rule the phonons' mean energy, so the Huang–Rhys factor is a lower bound. By these energies so much of what the capture frees goes to phonons that it would hardly give light, so its peak and width are only for information. In our tests in GaN, this method's emission peaks were 0.15 to 0.9 eV too low.", "The remaining notes are on the crystal's structure and ground state.", "At its size, the gap in r²SCAN is typically 20 to 40% too narrow, by our tests, and can be under half the real one."]}, "run_times": {"this_property": ["Our DFT code, r²SCAN single point (6 atoms, 128 k-points): 5 s on 4 vCPUs (AMD EPYC).", "Our DFT code, HSE06 single point with band energies (6 atoms, 216 k-points, bands at 1 k-point): 31 s on 16 vCPUs (AMD EPYC).", "Our DFT code, r²SCAN single point with band energies (6 atoms, 216 k-points, bands at 4 k-points): 6 s on 4 vCPUs (AMD EPYC).", "Our DFT code, r²SCAN DFPT Γ-point phonons, permittivity and Born charges with their ground state (6 atoms, 512 k-points, further k-points of its own for the field's response): 42 s on 16 vCPUs (AMD EPYC).", "pydefect, finite-size charge corrections, 16 runs: 2 to 5 s each on 4 vCPUs (AMD EPYC), summing to 38 s.", "Its runs, timed or not, include those on the perfect crystal, and any on an element, but not those behind its hull of competing phases."]}}